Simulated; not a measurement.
{"formula": "K3Pd2O4", "space_group": "Cmcm", "property": "electric field gradients and quadrupole couplings", "method": {"name": "r²SCAN", "program": "dft", "known_error": "In our tests on 74 crystals, none a known magnet or with a U, 83 quadrupole couplings lay typically 10% from the measured ones, but small ones can be far off, and in four salts with nearly degenerate d orbitals Fe's Mössbauer splittings were mostly 1.6 to 3 times too large."}, "notes": ["The gradients are for atoms at rest. Vzz is the tensor's principal value of largest size. A coupling is the size of eQVzz/h, for the isotope's tabulated quadrupole moment Q (Stone, IAEA, INDC(NDS)-0833, 2021). A site's number counts its element's sites in the structure's order.", "The gradients are those of the magnetic state, whose order, uneven filling of the orbitals or slight distortion can give a site a gradient or an asymmetry that the structure's symmetry forbids. Where it makes a site's atoms differ, the largest is given. An NQR line leaves out the hyperfine field of that order, which would split it.", "The remaining notes are on the crystal's structure and ground state.", "Without a U, r²SCAN can turn an insulating oxide or halide with moments into a metal.", "r²SCAN can give a metal moments that are too large, or that the real one lacks, and can choose the wrong order."], "caution": "Some of these results are doubtful; see the notes after them.", "structure": {"cell": {"a": 6.128, "b": 9.184, "c": 11.292}, "sites": [["K", "4c", 0, 0.2856, 0.25], ["K", "8f", 0, 0.3533, 0.5675], ["Pd", "4a", 0, 0, 0], ["Pd", "4c", 0, 0.9211, 0.25], ["O", "16h", 0.2121, 0.0848, 0.6145]], "relaxed_in": "r²SCAN", "starting_structure": "a calculated one from the Materials Project"}, "values": {"sites": {"K1": {"Vzz_1e21_V_per_m2": 1.15, "asymmetry": 0.9, "Vzz_axis": "along b", "isotope": "39K", "quadrupole_coupling_size_MHz": 1.67, "highest_NQR_line_MHz": 0.944}, "K2": {"Vzz_1e21_V_per_m2": 2.09, "asymmetry": 0.42, "Vzz_axis": "at 44° to its shortest bond (to O)", "isotope": "39K", "quadrupole_coupling_size_MHz": 3.04, "highest_NQR_line_MHz": 1.57}, "Pd1": {"Vzz_1e21_V_per_m2": null}, "Pd2": {"Vzz_1e21_V_per_m2": null}, "O": {"Vzz_1e21_V_per_m2": -6.02, "asymmetry": 0.52, "isotope": "17O", "quadrupole_coupling_size_MHz": 3.73, "highest_NQR_line_MHz": 1.07}}}, "ground_state": {"method": "r²SCAN", "program": "dft", "energy_above_hull_meV_per_atom": 0, "magnetic_order": "ferromagnetic", "kind_of_order_is_decided_in_this_method": false}, "notes_on_the_results": {"notes": ["In 10²¹ V/m², Vzz comes out as +5.96 (asymmetry 0.59) at Pd1 and −1.29 (asymmetry 0.51) at Pd2. That isn't given as a value, since it's what is left of large parts that cancel, on which our codes have disagreed.", "At O, a coarser mesh of k-points may change the gradient by up to a quarter, or by 0.04 × 10²¹ V/m² where it is small.", "Where the asymmetry is near 1, Vzz's sign and axis say little.", "The remaining notes are on the crystal's structure and ground state.", "The magnetic order is undecided, since the lowest states are too close to rank with confidence."]}, "run_times": {"this_property": ["r²SCAN single point with electric field gradients, 2 runs (18 atoms, spin-polarised): 40 s (288 k-points) and 64 s (576 k-points) on 16 vCPUs (AMD EPYC)."]}}